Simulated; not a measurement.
{"title": "InCl(g) → InCl*, on InP(111)A-2×2", "sort": "adsorption of a growth species", "process": "epitaxy on InP from the vapour, or its doping, pretreatment or contamination", "equation": "InCl(g) → InCl*", "surface": "InP(111)A-2×2: one In vacancy in each 2×2 unit. It is clean. In the equation, * marks a group on the surface.", "molecules": ["indium monochloride"], "series": [{"series": "adsorption of a growth species, as the reaction changes (crystal: InP; face: (111)A-2×2; cover: none)", "what_changes": "the reaction", "here": "InCl(g) → InCl*"}, {"series": "adsorption of a growth species, as the face changes (reaction: InCl(g) → InCl*; crystal: InP; cover: none)", "what_changes": "the face", "here": "(111)A-2×2"}, {"series": "adsorption of a growth species, as the crystal changes (reaction: InCl(g) → InCl*; face: (111)A-2×2; cover: none)", "what_changes": "the crystal", "here": "InP"}], "method": {"slab": "The slab has 8 atomic layers, and was built at the bulk's r²SCAN+rVV10 lattice constants. Its lowest two layers are held, as is the underside's ending of H on three dangling bonds in four. The top's reconstruction and cover were chosen, and weren't tested against others. For this record DFT relaxed all but the 33 held atoms of the slab's 102 (In₄₅P₄₈H₉), in a periodic cell of 14.42 by 14.42 Å at 60° (1.80 nm²) that is 27.5 Å high.", "dft": "Plane-wave PAW DFT in our DFT code, with a cutoff of 510 eV (around which the plane waves fade out), a 2×2 mesh of k-points shifted from Γ by 0.5 and 0.5 of a step, Gaussian smearing of 0.02 eV and a dipole correction. Each gas is one molecule in a box, at the same cutoff. Structures were converged on r²SCAN+rVV10's own forces, to 0.03 eV/Å unless a doubt says otherwise, by our optimiser, in which a learned potential only chooses the next point. Each energy is then a single point with a search for lower electronic states, magnetic ones included. The values in HSE06-D3(BJ), rev-vdW-DF2, RPBE and ωB97M-V are such single points on r²SCAN+rVV10's structures, and not those methods' own minima or saddles. RPBE has no dispersion term, so can put a state that dispersion binds, as it does a large adsorbed molecule, far too high.", "search": "Where a state's sites or forms were searched, that was done with the potential PET-MAD (PET-MAD-S 1.6, learned from r²SCAN without spin), with D3(BJ) added. DFT relaxed the lowest few, and its lowest is given, passing over any that were seen to have split or swapped atoms. A lower form may exist.", "warnings": "The optimiser's points go through the program's interface for dynamics, which can warn of a trajectory's energy whenever the search jumps to an unrelated structure. A real change of electronic state at a given structure shows against its single point, and is then listed as a doubt."}, "known_errors": ["This sort of step hasn't been checked against measurements. Where 17 of our saddles' energies from the gas were set against experiments, mostly for small molecules on silicon and metals, r²SCAN+rVV10 was off by 0.38 eV on average (70% of their mean size), and too low in 16. On the same structures the error was 0.30 eV (55%) in rev-vdW-DF2, 0.28 eV (51%) in RPBE.", "On our structures, mostly of non-metals, VASP's single points repeated 133 of r²SCAN+rVV10's barriers to 0.008 eV on average (1% of their mean size), and 159 reaction energies to 0.012 eV (1%). A finer k-mesh moved such values by under 0.01 eV on average (under 1%), and by 0.17 eV at most.", "Energies are electronic ones, extrapolated to no smearing, with no zero-point, thermal or entropy terms and no spin–orbit coupling. They hold for this slab and coverage, and the slab's size wasn't varied for this case."], "values": [{"quantity": "adsorption energy", "definition": "The energy with the molecule in the lowest place that was found, less that of the surface and the molecule apart, so it's negative where it binds. No path from the gas was calculated.", "eV": {"r²SCAN+rVV10": -1.13, "HSE06-D3(BJ)": -1.27, "rev-vdW-DF2": -0.77, "RPBE": -0.24}, "agreement": "The slab's 3 methods with dispersion agree on the sign, and span 0.50 eV, or 44% of r²SCAN+rVV10's value. RPBE, without dispersion, has the same sign as r²SCAN+rVV10."}], "states": {"about": "All of these are r²SCAN+rVV10's, unless a key names another method. An atom's number is its place in the cell, and a bonded neighbour is any atom within about 1.3 times the sum of the covalent radii, which at a saddle can be a mere contact. A slab's gap and edges are those of the whole thin slab at its k-points, surface states and underside included, so they aren't the material's own. Those points omit Γ, so they can overstate even the slab's gap, and serve only to compare states. Where a molecule has no bound empty level, its LUMO is a state of its box. The dipole is the whole cell's, and is positive where its positive end is on top.", "each": [{"state": "the surface", "formula": "In₄₅P₄₈H₉", "forms_relaxed_by_dft": 1, "gap_eV": {"r²SCAN+rVV10": 1.5, "HSE06-D3(BJ)": 1.88}, "band_edges_from_the_vacuum_eV": {"r²SCAN+rVV10": {"highest_filled": -4.51, "lowest_empty": -3.01}, "HSE06-D3(BJ)": {"highest_filled": -4.69, "lowest_empty": -2.81}}, "dipole_e_Å": 0.15}, {"state": "InCl in the gas", "formula": "InCl", "bonded_neighbours_Å": {"In1": "Cl2 2.41", "Cl2": "In1 2.41"}, "bader_charges_e": {"In1": 0.67, "Cl2": -0.67}, "homo_lumo_gap_eV": {"r²SCAN+rVV10": 4.3, "HSE06-D3(BJ)": 4.72}}, {"state": "InCl on the surface", "formula": "In₄₆P₄₈H₉Cl", "forms_relaxed_by_dft": 3, "bonded_neighbours_Å": {"In103": "Cl104 2.38, P13 2.51, P21 2.57, P11 2.58", "Cl104": "In103 2.38"}, "bader_charges_e": {"In103": 1.15, "Cl104": -0.66}, "gap_eV": {"r²SCAN+rVV10": 1.02, "HSE06-D3(BJ)": 1.3}, "band_edges_from_the_vacuum_eV": {"r²SCAN+rVV10": {"highest_filled": -4.61, "lowest_empty": -3.59}, "HSE06-D3(BJ)": {"highest_filled": -4.7, "lowest_empty": -3.39}}, "dipole_e_Å": -0.44, "positions_Å": "P11 7.23 0.05 17.63; P13 10.70 2.28 17.68; P21 10.81 -2.02 17.57; In103 9.68 0.12 18.44; Cl104 9.61 -0.22 20.80"}]}, "run_times": ["relaxations with the learned potential PET-MAD and D3(BJ) (104 atoms): 107 s on 8 vCPUs (AMD EPYC).", "r²SCAN+rVV10 relaxation in our DFT code, with the learned potential PET-MAD choosing the steps, 4 runs (102 to 104 atoms): 76 to 618 s each on 16 vCPUs (AMD EPYC, Intel Xeon).", "r²SCAN+rVV10 single point in our DFT code, with a search for lower electronic states, 4 runs (102 to 104 atoms): 175 to 222 s each on 16 vCPUs (AMD EPYC, Intel Xeon).", "rev-vdW-DF2 single point in our DFT code, with a search for lower electronic states, 2 runs (102 to 104 atoms): 242 to 311 s each on 16 vCPUs (Intel Xeon).", "RPBE single point in our DFT code, with a search for lower electronic states, 2 runs (102 to 104 atoms): 186 to 192 s each on 16 vCPUs (AMD EPYC, Intel Xeon).", "HSE06-D3(BJ) single point in our DFT code, with a search for lower electronic states (102 atoms): 1,907 s on 16 vCPUs (Intel Xeon).", "a run of our DFT code that needed more memory (102 atoms): 1,858 s on 16 vCPUs (Intel Xeon).", "ωB97M-V single point in our DFT code, with a search for lower electronic states (102 atoms): 92 s on one H100.", "r²SCAN+rVV10 relaxation of a molecule in our DFT code, with the learned potential PET-MAD choosing the steps (2 atoms): 14 s on 8 vCPUs (AMD EPYC).", "r²SCAN+rVV10 single point of a molecule in our DFT code, with a search for lower electronic states (2 atoms): 13 s on 8 vCPUs (AMD EPYC).", "rev-vdW-DF2 single point of a molecule in our DFT code, with a search for lower electronic states (2 atoms): 12 s on 8 vCPUs (AMD EPYC).", "RPBE single point of a molecule in our DFT code, with a search for lower electronic states (2 atoms): 6 s on 8 vCPUs (AMD EPYC).", "HSE06-D3(BJ) single point of a molecule in our DFT code, with a search for lower electronic states (2 atoms): 11 s on 8 vCPUs (AMD EPYC).", "ωB97M-V single point of a molecule in our DFT code, with a search for lower electronic states (2 atoms): 19 s on 8 vCPUs (AMD EPYC).", "HSE06-D3(BJ) single point in our DFT code, with a search for lower electronic states (104 atoms): 30 s on one H100."]}